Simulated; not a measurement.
{"formula": "BaSrInNbO6", "space_group": "F-43m", "property": "dielectric response", "method": {"name": "r²SCAN perturbation theory, at 0 K", "program": "dft"}, "notes": ["The indices and the reflectance, at normal incidence, hold well below the gap and above the vibrations, and the polarisability is by Clausius and Mossotti's relation.", "Tensors have x along a and y in the plane of a and b, and a Born tensor is that of the atom at its site's listed position, with a row for each direction of the field.", "The listed frequencies are harmonic, at Γ and transverse, with each degenerate set given once, and a negative one is imaginary. Stability away from Γ wasn't calculated.", "The remaining notes are on the crystal's structure and ground state.", "In a wide-gap oxide of Ti, V, Nb, Ta, Mo or W, the gap in r²SCAN is typically 0 to 15% below the measured edge of absorption, by our tests."], "caution": "Some of these results are doubtful; see the notes after them.", "structure": {"cell": {"a": 8.243}, "sites": [["Ba", "4a", 0, 0, 0], ["Sr", "4b", 0.5, 0.5, 0.5], ["In", "4c", 0.25, 0.25, 0.25], ["Nb", "4d", 0.75, 0.75, 0.75], ["O", "24g", 0.5096, 0.25, 0.25]], "relaxed_in": "r²SCAN", "starting_structure": "a calculated one from the Materials Project"}, "values": {"static_permittivity": null, "electronic_permittivity": 4.39, "ionic_permittivity": null, "refractive_index": 2.09, "principal_refractive_indices": [2.095, 2.095, 2.095], "birefringence": 0.0, "reflectance_below_the_gap": 0.125, "electronic_polarisability_Å3_per_formula_unit": 17.7, "static_permittivity_tensor": null, "electronic_permittivity_tensor": [[4.39, 0, 0], [0, 4.39, 0], [0, 0, 4.39]], "born_charges_e": [{"site": "Ba", "mean": 2.74}, {"site": "Sr", "mean": 2.58}, {"site": "In", "mean": 4.15}, {"site": "Nb", "mean": 6.66}, {"site": "O", "mean": -2.69, "tensor": [[-4.26, 0, 0], [0, -1.9, 0.1], [0, 0.1, -1.9]]}], "infrared_active_frequencies_cm-1": [58, 121, 217, 305, 385, 594], "permittivity_that_each_adds": null, "other_optical_frequencies_cm-1": [-123, 209, 553, 826], "highest_polar_longitudinal_frequency_cm-1": 747}, "ground_state": {"method": "r²SCAN", "program": "dft", "energy_above_hull_meV_per_atom": 23, "magnetic_order": "none"}, "notes_on_the_results": {"notes": ["The static permittivity is too unsure to count as a result. A vibration at Γ is imaginary, at 123i cm⁻¹, so in r²SCAN the crystal would distort, unless zero-point motion or heat holds it. The ions' response holds only at a minimum. Moving the atoms along the vibration at 123i cm⁻¹ would lower the space group to I-4, R3 or Cm, or further, depending on how its components are combined. As calculated, the static permittivity would be 65.8.", "The lowest optical vibration's kinetic energy is 100% O, and the highest one's 100% O."], "on_the_method": {"known_error": "In our tests against measurements, in r²SCAN, electronic permittivities under 5, in transition metals' compounds, were typically 10% off (4 crystals)."}}, "run_times": {"this_property": ["r²SCAN DFPT Γ-point phonons, permittivity and Born charges with their ground state (10 atoms, 4×4×4 k-mesh, further k-points of its own for the field's response): 29 s on 4 vCPUs (AMD EPYC)."]}}